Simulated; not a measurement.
{"formula": "V3S4", "space_group": "P6_3/m", "property": "Raman spectrum", "method": {"name": "harmonic modes at Γ, from force constants by displacements in r²SCAN", "program": "The DFT code, with our own scripts for the modes and their symmetries", "known_error": "In our tests on 8 metals, half of 23 measured Raman lines were met within 2.1%, but three were 13 to 15% off."}, "notes": ["Only a few kinds of bond are examined in naming a mode's motion, so it may also stretch others.", "The lines' areas aren't calculated.", "The magnetic order has less symmetry than the atoms, and the modes are averaged over its domains, so any splitting that it causes is left out.", "Scattering by magnons is left out.", "The k-points can move a metal's low modes far: in our tests a denser mesh raised one by half in one metal, and made a large imaginary one real in another.", "The remaining notes are on the crystal's structure and ground state.", "A real form can lie above another if it is made at high pressure or temperature. DFT can also misrank two forms, as r²SCAN puts rutile above anatase, and hcp Co above bcc.", "r²SCAN can give a metal moments that are too large, or that the real one lacks, and can choose the wrong order.", "r²SCAN's large moments on V made several metals' volumes over 5% too large in our tests."], "caution": "Some of these results are doubtful; see the notes after them.", "structure": {"cell": {"a": 9.297, "c": 3.442}, "sites": [["V", "6h", 0.4857, 0.1306, 0.25], ["S", "2c", "1/3", "2/3", 0.25], ["S", "6h", 0.3551, 0.3091, 0.25]], "relaxed_in": "r²SCAN", "starting_structure": "a measured one from the Crystallography Open Database"}, "values": {"lines_allowed_by_symmetry": 11, "strongest_line_cm-1": null, "strongest_line_percent_of_area": null, "strongest_line_efficiency_1e-9_per_cm_per_sr": null, "total_efficiency_1e-9_per_cm_per_sr": null, "lines": [{"frequency_cm-1": 149, "symmetry": "E2g", "kinetic_energy_and_motion": "V 62%, S 38%"}, {"frequency_cm-1": 169, "symmetry": "E1g", "kinetic_energy_and_motion": "V 60%, S 40%"}, {"frequency_cm-1": 172, "symmetry": "Ag", "kinetic_energy_and_motion": "V 82%, S 18%"}, {"frequency_cm-1": 190, "symmetry": "E2g", "kinetic_energy_and_motion": "V 67%, S 33%"}, {"frequency_cm-1": 209, "symmetry": "Ag", "kinetic_energy_and_motion": "V 76%, S 24%"}, {"frequency_cm-1": 295, "symmetry": "Ag", "kinetic_energy_and_motion": "S 88%"}, {"frequency_cm-1": 299, "symmetry": "E2g", "kinetic_energy_and_motion": "S 63%, V 37%; stretches V–S"}, {"frequency_cm-1": 323, "symmetry": "E1g", "kinetic_energy_and_motion": "S 60%, V 40%; stretches V–S"}, {"frequency_cm-1": 323, "symmetry": "E2g", "kinetic_energy_and_motion": "S 89%; stretches V–S"}, {"frequency_cm-1": 353, "symmetry": "Ag", "kinetic_energy_and_motion": "S 69%, V 31%; stretches V–S"}, {"frequency_cm-1": 359, "symmetry": "E2g", "kinetic_energy_and_motion": "S 77%, V 23%; stretches V–S"}], "optical_modes_by_where_symmetry_allows_them": {"Raman": "4Ag + 2E1g + 5E2g", "infrared": "2Au + 4E1u", "neither Raman nor infrared": "3Bg + 4Bu + 2E2u"}}, "ground_state": {"method": "r²SCAN", "program": "dft", "energy_above_hull_meV_per_atom": 47, "magnetic_order": "antiferromagnetic"}, "notes_on_the_results": {"notes": ["In r²SCAN the crystal has no gap, so any laser would be in resonance.", "A separate calculation of its harmonic spectrum, by frozen waves, found no imaginary mode at its own wavevectors.", "The remaining notes are on the crystal's structure and ground state.", "Its volume ends 8% larger than in the measured structure from which it began, which is beyond the usual error.", "The crystal lies 47 meV per atom above another structure of this formula, a measured one (COD 1537894) in space group C2/m.", "A non-collinear magnetic order, of which none was calculated, is likely to be lower.", "In its magnetic order, a distortion strains the crystal by up to 0.8% and shifts atoms by up to 0.04 Å, which is averaged out in the structure that is given.", "The ground state's bands, in r²SCAN, touch or overlap only slightly, and that functional can close a real gap."]}, "run_times": {"this_property": ["r²SCAN finite-difference Γ-point phonons with their ground state (28 atoms, 175 k-points, spin-polarised): 5.0 h on 16 vCPUs (AMD EPYC)."]}}